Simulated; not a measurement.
{"formula": "Ba4GaSn3", "space_group": "Pmm2", "property": "orbital make-up of the electronic states", "method": {"name": "r²SCAN, with Löwdin's projections of the states", "program": "our DFT code", "known_error": "In our tests on 61 crystals, our DFT code and VASP agreed within 0.05 eV on a centre and 1 point on a share nine times in ten, but another choice of orbitals often changes a share by 10 to 60% of itself, and typically moves a centre by 0.1 eV, or by 0.3 for an early metal's d and 0.7 for a metal's p."}, "notes": ["Our DFT code projects the states on free atoms' orbitals, made orthogonal by Löwdin's method, and our own script averages over energy, so counts and shares are approximate.", "A shell's centre is the mean energy of the middle 80% of its filled states, over all its element's atoms, and its marks are the means around their 10% and 90% points. Its count includes its share of the bonds, so a formally empty shell has one too.", "Energies are from the Fermi level, and states are counted down to −17 eV. A shell may have gaps between its marks, so its centre is a mean and needn't be a level. Weight in a distant band can pull a mark far out, and the centre too.", "Densities of states are of both spins, and are converged to about 5%, except beside narrow peaks and in dips. Those at the Fermi level are averaged over about 0.1 eV, so beside a steep edge they take in its tail.", "The rest of the states lies in shells that aren't named, such as most elements' outer s, or in no orbital, as between the atoms. Most metals' empty p shells aren't projected on, so their neighbours' counts and shares take in part of that weight.", "The empty d shell of Ba is projected on for the shares, and not for the counts.", "The d shell of Ba is wide enough to take in part of the neighbours' states, so its weight at the Fermi level can be too high.", "These states are calculated without spin–orbit coupling, which would split Ba 5p and Sn 5p."], "caution": "The crystal's structure or ground state is in some doubt; see the notes after the results.", "structure": {"cell": {"a": 4.663, "b": 5.283, "c": 12.68}, "sites": [["Ba", "1a", 0, 0, 0], ["Ba", "1b", 0, 0.5, 0.4954], ["Ba", "1c", 0.5, 0, 0.7234], ["Ba", "1d", 0.5, 0.5, 0.2265], ["Ga", "1a", 0, 0, 0.2911], ["Sn", "1b", 0, 0.5, 0.7896], ["Sn", "1c", 0.5, 0, 0.4258], ["Sn", "1d", 0.5, 0.5, 0.9329]], "relaxed_in": "r²SCAN", "starting_structure": "a calculated one from the Materials Project"}, "values": {"filled_shells": {"Ba 5p": {"electrons_per_atom": 6.0, "centre_eV": -14.18, "lower_mark_eV": -14.4, "upper_mark_eV": -14.0}, "Ga 4s": {"electrons_per_atom": 1.5, "centre_eV": -5.58, "lower_mark_eV": -7.7, "upper_mark_eV": -3.2}, "Ga 4p": {"electrons_per_atom": 2.7, "centre_eV": -1.4, "lower_mark_eV": -6.2, "upper_mark_eV": -0.3}, "Sn 5s": {"electrons_per_atom": 1.6, "centre_eV": -7.0, "lower_mark_eV": -8.6, "upper_mark_eV": -4.4}, "Sn 5p": {"electrons_per_atom": 3.6, "centre_eV": -1.71, "lower_mark_eV": -5.2, "upper_mark_eV": -0.6}}, "states_at_the_fermi_level_per_eV_per_atom": 0.39, "mean_states_per_eV_per_atom_in_ranges_from_the_fermi_level": {"−1.5 to 0 eV": 0.73, "−0.3 to 0 eV": 0.28, "0 to 0.3 eV": 0.44, "0 to 1.5 eV": 0.7}, "shares_at_the_fermi_level_percent": {"Ba 5d": 49, "Ga 4p": 29, "Sn 5p": 14, "Sn 5s": 1, "the rest": 6}, "states_at_the_fermi_level_per_eV_per_atom_of_its_element": {"Ba 5d": 0.38, "Ga 4s": 0.015, "Ga 4p": 0.91, "Sn 5s": 0.01, "Sn 5p": 0.15}}, "ground_state": {"method": "r²SCAN", "program": "our DFT code", "energy_above_hull_meV_per_atom": 32, "magnetic_order": "ferromagnetic", "kind_of_order_is_decided_in_this_method": false}, "notes_on_the_results": {"notes": ["Within 1.5 eV of the Fermi level the density of states, per eV and atom and averaged over about 0.1 eV, is highest (1.02) at +0.80 eV. Within 1.5 eV of the Fermi level it is lowest (0.26) at −0.20 eV.", "The remaining notes are on the crystal's structure and ground state.", "The magnetic order is undecided, since no order with opposed spins was tried. DFT often gives a metal weak moments that the real one lacks, so this one's may not be real."]}, "run_times": {"this_property": ["Our DFT code, r²SCAN single point with density of states, 2 runs (8 atoms, 168 k-points, 1,092-point k-mesh for the density of states, spin-polarised): 2.3 to 2.5 min each on 16 vCPUs (AMD EPYC).", "Of these, the runs added for the analysis of the shells (methods run: r²SCAN) used 37 vCPU-minutes.", "Of these, the runs added for the analysis of the Fermi level (methods run: r²SCAN) used 40 vCPU-minutes.", "A calculation may also rest on runs that weren't added for it."]}}